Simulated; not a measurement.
{"formula": "NaClO3", "space_group": "P2_13", "property": "relaxed structure and ground state", "method": {"name": "PBE", "program": "VASP 6.6.1", "in_general": "The crystal is relaxed with density functional theory in VASP, a plane-wave PAW code, using PBE, a GGA functional, with spin. DFT starts from a learned potential's guess (PET-MAD or PET-OMat) where that lies near the starting structure, and from the starting structure too where the guess goes far. A few collinear magnetic orders are tried wherever a moment survives, and the relaxation keeps the starting symmetry unless such an order lowers it. All this is at 0 K, for perfectly ordered crystals, without zero-point energy, spin–orbit coupling, a Hubbard U or long-range dispersion forces. VASP gives the energies, forces and stresses, and our own optimiser moves the atoms and the cell, with the stress corrected for the finite cutoff."}, "values": {"volume_Å3_per_atom": 15.09, "density_g_per_cm3": 2.34, "formation_energy_eV_per_atom": -0.659, "band_gap_eV": 5.62, "least_direct_gap_eV": 5.62, "magnetic_order": "none"}, "structure": {"cell": {"a": 6.707}, "sites": [["Na", "4a", 0.0667, 0.0667, 0.0667], ["Cl", "4a", 0.4192, 0.4192, 0.4192], ["O", "12b", 0.0028, 0.1946, 0.4051]], "relaxed_in": "PBE", "starting_structure": "a measured one from the Crystallography Open Database", "before_relaxation": {"space_group": "P2_13", "cell": {"a": 6.57}, "sites": [["Na", "4a", 0.064, 0.064, 0.064], ["Cl", "4a", 0.417, 0.417, 0.417], ["O", "12b", 0, 0.197, 0.408]]}}, "measured": ["Measured at an unlisted temperature: a = 6.570 Å (Zeitschrift für Kristallographie 71, 517, 1929; COD 1010216). Cells that old were often given in kX units, and so may be 0.2% too short. The relaxed volume is 6.4% larger. In the measured cell, the relaxed fractional coordinates put every atom within 0.04 Å of its measured place."], "notes_on_the_results": {"notes": ["Relaxed NaClO₃: space group P2_13, 20 atoms in the primitive cell, 15.09 Å³ per atom, 2.34 g/cm³", "Neighbours: Na has 6 O (3 at 2.46 and 3 at 2.55 Å) [NaO₆ octahedron, angles 84 to 104°]. Cl has 3 O at 1.51 Å. O has 1 Cl at 1.51 Å and 2 Na at 2.46 and 2.55 Å.", "Formation energy: −0.659 eV per atom, from bcc Na (space group Im-3m), Cl₂ molecules and O₂ molecules.", "Magnetism: no moments survive from a start with parallel spins.", "Band gap (PBE): 5.62 eV, direct, at a point near k = (0.39, 0, 0). The valence bands are as high at X, to within 0.01 eV. Here k is in the reciprocal axes of the conventional cell."]}, "run_times": {"this_calculation": ["VASP, PBE single point, 2 runs (20 atoms): 29 s (5×5×5 k-mesh) and 35 s (3×3×3 k-mesh, spin-polarised, light settings) on 32 vCPUs (AMD EPYC).", "The learned potential PET-OMat, finite-difference Hessian to precondition DFT's relaxation (20 atoms): 8 s on 4 vCPUs (AMD EPYC).", "VASP, PBE relaxation (20 atoms, 3×3×3 k-mesh, 4 steps): 51 s on 32 vCPUs (AMD EPYC).", "VASP, PBE single point with band energies (20 atoms, 32 k-points, bands at 45 k-points): 67 s on 32 vCPUs (AMD EPYC).", "Together these used 98 vCPU-minutes."]}}